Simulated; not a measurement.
{"material": "amorphous SiO₂/largely crystalline HfO₂ with an oxide layer of 75% Lu and 25% Ho", "family": "dipole layers between amorphous silica and largely crystalline hafnia", "design": {"dopant": "Ho", "codopant": "Lu", "share": 75}, "added_cations_1e14_per_cm2": {"Ho": 1.81, "Lu": 5.44}, "method": "Learned potentials made this structure. NEP89 quenched the two films, and PET-MAD relaxed them, and then, with every mass set to 25 u, melted the middle of the stack at 5000 K, held it at 3200 K for 4.5 ps, cooled it to 1400 K in 9 ps and then to 100 K, and relaxed it. r²SCAN in our DFT code at 500 eV (PAW, Γ point, dipole correction) then relaxed it for up to 12 steps, towards 0.12 eV/Å. Atoms tagged 0 stayed where the potentials put them, and those tagged 2 moved as one body. The undoped stacks' and crystalline oxides' values were calculated beforehand in our DFT code, with the same PAW files. A threshold shift is the vacuum step of a blank, which is the same stack with a layer of HfO₂, less this stack's. The learned potential is poor for open 4f shells, so it melted Y in place of Ho, and only the DFT relaxation tells the two apart. There Ho is trivalent, with its 4f electrons held in the core, so their levels are left out of the gap.", "check_against_measurements": "This method missed its check: for six elements, differences between mean shifts were 0.32 V off, where 0.25 was allowed and predicting no change gives 0.44. That supports a large change's direction, and not its size. The other quantities are unchecked. No measured shift was compared for Ho. No measured shift was compared for Lu.", "limits": "There is no silicon channel, gate metal or fixed charge, and the layer was put at the interface by hand. The potentials have no explicit long-range electrostatics. PET-MAD's energies favour large dipoles more than r²SCAN's do, so it probably exaggerates differences between layers. The slab's free faces can set its gap. The melt's height is fixed by an assumed volume for each oxide, which the added thickness mostly repeats.", "note": "This is one small glass. Its step scatters from glass to glass by 0.6 to 1.2 V, depending on the layer, so only the mean of many is a prediction. A state's shares are as our DFT code divides it among the atoms, and another division would give other shares.", "caution": "Some of these results are doubtful; see the notes after them.", "zero_of_the_shifts": "The blank only adds HfO₂ to HfO₂, which should shift nothing, yet its vacuum step lies 0.26 ± 0.05 V from that of the stack with no layer, for an unknown cause. So the zero of these shifts is unsure by about that much, and those from the blank were mostly more negative than the measured ones. This layer's mean shift is negative from the blank and positive from the stack with no layer, so the calculation doesn't show which way it moves a threshold.", "threshold_shift_of_all_cells_V": {"mean": -0.136, "standard_error": 0.077, "cells": 128, "mean_from_the_stack_with_no_layer": 0.129}, "r2SCAN": {"vacuum_step_hafnia_less_silica_eV": -2.083, "slab_gap_eV": 3.264, "highest_filled_state_shares": {"O": 0.96, "Si": 0.04, "Hf": 0.0, "Lu": 0.0, "Ho": 0.01}, "lowest_empty_state_shares": {"O": 0.41, "Si": 0.0, "Hf": 0.59, "Lu": 0.0, "Ho": 0.0}, "threshold_shift_V": 0.731, "largest_force_left_eV_per_angstrom": 0.096, "dopants": {"Ho": {"effective_coordination_number": 4.68, "oxygen_bond_angstrom": 2.219, "share_of_its_oxygens_on_Si": 0.7, "share_of_its_oxygens_on_Hf": 0.2}, "Lu": {"effective_coordination_number": 4.96, "oxygen_bond_angstrom": 2.184, "share_of_its_oxygens_on_Si": 0.43, "share_of_its_oxygens_on_Hf": 0.48}}, "Si_O_Si_bridges": 42, "oxygens_on_one_Si": 12, "O_O_bonds": 0}, "structure_from_the_learned_potentials": {"cell_angstrom": [10.5, 10.5, 29.0], "elements": "O O O O Si O O Si O Si O Si O O O O O Si Si O O Si Si Si O Si O O O Si O O O Si Si O O O Si O Si O O Si O Si O O Si O O O O O Si O O O O O O Si O Si Si O O O Si O O Si O O Hf O O O O O Hf O Hf Hf O O O Hf Hf O Hf Hf O O Hf Hf O O O O O O O O O Hf O O Hf Hf O O O O O O O Hf O O O Hf Hf Hf O Hf Hf O O O Hf O O O Hf O O O Hf O Hf O Hf O Lu O O O Lu O O Ho O O O Lu O O Lu Lu Lu O Ho O", "tags": "11101010110011101010101001111111010100000111000000000001100111001111000111221212221211212222211111112212122121221211212111211122221221122111212211111111111111111111", "positions_angstrom": [[2.684, 6.074, 11.524], [7.663, 8.07, 9.871], [9.011, 1.292, 12.27], [5.884, 2.443, 5.539], [2.968, 1.753, 11.514], [0.564, 1.267, 5.454], [6.842, 2.679, 11.641], [8.22, 1.629, 8.339], [8.952, 5.961, 9.342], [3.928, 5.612, 10.484], [4.979, 0.571, 7.304], [3.121, 4.092, 7.722], [6.283, 7.732, 12.395], [0.316, 9.454, 9.568], [1.193, 8.233, 12.275], [8.508, 2.124, 5.299], [8.561, 9.175, 12.068], [9.2, 8.319, 5.916], [1.462, 8.555, 8.992], [8.0, 7.351, 5.31], [5.681, 0.804, 9.984], [5.835, 0.018, 8.557], [7.589, 7.928, 11.511], [1.862, 1.843, 8.816], [3.276, 1.653, 5.67], [4.295, 8.047, 8.964], [8.504, 1.889, 9.853], [3.369, 4.886, 9.152], [0.17, 5.82, 11.557], [1.297, 6.956, 11.322], [9.044, 3.968, 11.318], [1.313, 7.11, 9.721], [7.012, 6.582, 7.587], [9.25, 5.517, 10.882], [3.934, 6.487, 6.208], [3.028, 8.973, 9.323], [9.583, 1.3, 7.536], [5.411, 6.386, 5.514], [4.66, 1.943, 6.488], [0.157, 7.94, 5.267], [6.974, 6.236, 5.986], [4.489, 1.842, 12.129], [3.138, 2.043, 9.891], [8.411, 2.509, 11.3], [1.915, 0.639, 7.724], [9.534, 1.0, 5.932], [1.792, 3.168, 7.853], [2.84, 7.321, 5.349], [8.152, 7.243, 8.547], [7.395, 0.229, 8.151], [2.162, 9.77, 5.463], [4.149, 7.168, 7.65], [7.429, 4.682, 5.667], [3.195, 5.057, 6.434], [1.643, 8.293, 5.846], [2.268, 2.811, 12.58], [4.668, 6.993, 10.116], [9.048, 9.944, 5.665], [7.467, 2.858, 7.581], [8.194, 6.378, 11.793], [4.791, 4.837, 11.589], [5.852, 1.371, 11.492], [4.41, 3.12, 7.578], [1.981, 0.748, 6.079], [1.811, 5.469, 15.687], [0.716, 1.643, 9.928], [5.563, 8.978, 8.725], [8.375, 10.432, 14.472], [7.337, 3.072, 5.973], [9.196, 7.953, 7.519], [1.437, 8.235, 7.443], [8.066, 0.01, 12.936], [9.022, 0.859, 17.891], [0.21, 8.583, 19.996], [2.093, 0.566, 23.305], [0.341, 6.965, 23.73], [7.432, 3.396, 19.972], [2.096, 9.813, 21.721], [7.249, 5.94, 19.837], [5.594, 9.82, 21.718], [9.092, 0.568, 23.303], [5.594, 7.293, 21.918], [9.077, 10.004, 19.549], [5.593, 0.57, 23.302], [9.32, 3.448, 18.113], [8.751, 6.029, 17.775], [5.593, 2.043, 21.912], [7.317, 2.157, 18.334], [7.344, 8.407, 22.201], [7.344, 4.525, 23.675], [5.593, 5.82, 23.306], [0.345, 3.153, 22.203], [3.844, 4.524, 23.678], [5.728, 6.107, 17.597], [7.238, 7.33, 18.388], [0.404, 2.092, 18.366], [0.346, 8.505, 16.091], [3.747, 5.988, 19.462], [2.021, 3.418, 18.16], [0.577, 1.733, 16.408], [0.343, 4.523, 23.675], [9.094, 7.288, 21.909], [5.44, 1.026, 18.387], [7.346, 6.967, 23.728], [7.32, 8.606, 20.049], [7.344, 3.157, 22.201], [2.093, 7.286, 21.915], [0.32, 0.581, 19.72], [3.842, 8.405, 22.205], [9.128, 4.794, 19.598], [7.344, 9.775, 23.676], [0.342, 9.772, 23.672], [5.495, 3.55, 18.146], [2.093, 2.036, 21.914], [7.41, 0.623, 19.838], [3.861, 9.066, 20.064], [3.841, 6.966, 23.733], [5.441, 4.897, 19.598], [9.094, 2.039, 21.914], [2.508, 0.755, 18.451], [3.835, 3.41, 20.073], [2.106, 4.767, 19.634], [3.843, 3.156, 22.203], [3.874, 7.468, 17.45], [1.773, 4.01, 14.985], [1.961, 9.681, 19.586], [2.093, 5.816, 23.307], [5.593, 4.571, 21.72], [3.843, 1.716, 23.729], [3.845, 9.774, 23.678], [3.806, 2.267, 18.059], [7.342, 1.717, 23.727], [9.091, 9.816, 21.718], [0.33, 3.445, 20.13], [5.7, 9.93, 19.593], [9.094, 4.566, 21.717], [0.343, 1.714, 23.733], [5.641, 8.619, 18.044], [0.105, 7.385, 17.77], [2.044, 8.116, 18.234], [9.093, 5.819, 23.301], [7.375, 3.037, 16.489], [0.344, 8.402, 22.2], [2.096, 4.565, 21.722], [3.008, 4.731, 13.195], [3.925, 2.456, 16.127], [1.007, 0.045, 14.371], [0.371, 5.757, 16.412], [9.931, 10.456, 15.851], [6.554, 0.264, 12.448], [2.422, 0.305, 11.886], [0.415, 10.485, 11.362], [2.002, 6.381, 14.348], [8.917, 8.594, 17.994], [0.422, 5.888, 19.291], [1.834, 8.551, 14.486], [4.736, 4.997, 14.29], [7.391, 5.241, 14.905], [8.914, 4.554, 16.179], [6.303, 5.682, 13.045], [5.651, 4.368, 16.071], [3.502, 8.403, 15.838], [2.144, 1.882, 14.826], [3.002, 5.734, 16.771]]}, "structure_after_r2SCAN": {"cell_angstrom": [10.5, 10.5, 29.0], "elements": "O O O O Si O O Si O Si O Si O O O O O Si Si O O Si Si Si O Si O O O Si O O O Si Si O O O Si O Si O O Si O Si O O Si O O O O O Si O O O O O O Si O Si Si O O O Si O O Si O O Hf O O O O O Hf O Hf Hf O O O Hf Hf O Hf Hf O O Hf Hf O O O O O O O O O Hf O O Hf Hf O O O O O O O Hf O O O Hf Hf Hf O Hf Hf O O O Hf O O O Hf O O O Hf O Hf O Hf O Lu O O O Lu O O Ho O O O Lu O O Lu Lu Lu O Ho O", "tags": "11101010110011101010101001111111010100000111000000000001100111001111000111221212221211212222211111112212122121221211212111211122221221122111212211111111111111111111", "positions_angstrom": [[2.676, 6.143, 11.421], [7.681, 8.106, 9.842], [8.859, 1.329, 12.301], [5.884, 2.443, 5.539], [2.857, 1.683, 11.418], [0.564, 1.267, 5.454], [6.715, 2.697, 11.586], [8.22, 1.629, 8.339], [8.9, 5.938, 9.346], [3.914, 5.614, 10.413], [4.979, 0.571, 7.304], [3.121, 4.092, 7.722], [6.25, 7.792, 12.3], [0.316, 9.478, 9.566], [1.037, 8.201, 12.098], [8.508, 2.124, 5.299], [8.527, 9.24, 12.016], [9.2, 8.319, 5.916], [1.434, 8.549, 8.985], [8.0, 7.351, 5.31], [5.619, 0.872, 9.919], [5.835, 0.018, 8.557], [7.591, 7.97, 11.47], [1.862, 1.843, 8.816], [3.276, 1.653, 5.67], [4.302, 8.032, 8.969], [8.512, 1.926, 9.854], [3.303, 4.908, 9.119], [0.177, 5.7, 11.483], [1.225, 6.899, 11.198], [8.897, 3.995, 11.393], [1.18, 7.066, 9.613], [7.012, 6.582, 7.587], [9.201, 5.505, 10.88], [3.934, 6.487, 6.208], [3.003, 8.883, 9.387], [9.583, 1.3, 7.536], [5.411, 6.386, 5.514], [4.66, 1.943, 6.488], [0.157, 7.94, 5.267], [6.974, 6.236, 5.986], [4.355, 1.849, 12.094], [3.165, 1.985, 9.827], [8.289, 2.527, 11.296], [1.915, 0.639, 7.724], [9.534, 1.0, 5.932], [1.792, 3.168, 7.853], [2.84, 7.321, 5.349], [8.152, 7.243, 8.547], [7.395, 0.229, 8.151], [2.162, 9.77, 5.463], [4.149, 7.168, 7.65], [7.429, 4.682, 5.667], [3.195, 5.057, 6.434], [1.643, 8.293, 5.846], [2.061, 2.745, 12.394], [4.741, 6.944, 10.076], [9.048, 9.944, 5.665], [7.467, 2.858, 7.581], [8.23, 6.455, 11.803], [4.714, 4.747, 11.48], [5.718, 1.406, 11.43], [4.41, 3.12, 7.578], [1.981, 0.748, 6.079], [1.462, 5.346, 15.404], [0.759, 1.637, 9.98], [5.55, 8.989, 8.759], [7.997, 10.382, 14.409], [7.337, 3.072, 5.973], [9.196, 7.953, 7.519], [1.437, 8.235, 7.443], [7.895, 0.026, 12.854], [8.697, 0.699, 17.532], [-0.165, 8.433, 19.583], [1.716, 0.436, 22.886], [-0.036, 6.835, 23.31], [7.044, 3.257, 19.57], [1.719, 9.683, 21.302], [6.907, 5.802, 19.469], [5.217, 9.69, 21.298], [8.715, 0.438, 22.884], [5.216, 7.163, 21.499], [8.718, 9.844, 19.147], [5.216, 0.44, 22.882], [8.95, 3.27, 17.754], [8.402, 5.836, 17.398], [5.216, 1.913, 21.492], [6.946, 1.981, 17.946], [6.967, 8.277, 21.782], [6.967, 4.395, 23.255], [5.216, 5.69, 22.887], [-0.032, 3.023, 21.784], [3.467, 4.394, 23.258], [5.38, 5.896, 17.259], [6.906, 7.15, 17.987], [0.062, 1.956, 18.007], [0.106, 8.381, 15.795], [3.427, 5.844, 19.137], [1.675, 3.261, 17.767], [0.187, 1.695, 16.013], [-0.034, 4.393, 23.255], [8.717, 7.158, 21.489], [5.066, 0.841, 17.983], [6.969, 6.837, 23.309], [6.977, 8.456, 19.639], [6.967, 3.027, 21.781], [1.716, 7.156, 21.496], [-0.03, 0.423, 19.334], [3.465, 8.275, 21.786], [8.769, 4.651, 19.196], [6.967, 9.645, 23.257], [-0.035, 9.642, 23.252], [5.163, 3.346, 17.759], [1.716, 1.906, 21.494], [7.044, 0.468, 19.432], [3.502, 8.917, 19.637], [3.464, 6.836, 23.314], [5.116, 4.732, 19.194], [8.717, 1.909, 21.494], [2.126, 0.596, 18.01], [3.472, 3.254, 19.652], [1.774, 4.644, 19.205], [3.466, 3.026, 21.784], [3.542, 7.303, 17.169], [1.48, 3.9, 14.693], [1.6, 9.537, 19.177], [1.716, 5.686, 22.887], [5.216, 4.441, 21.3], [3.466, 1.586, 23.31], [3.468, 9.644, 23.259], [3.448, 2.103, 17.663], [6.965, 1.587, 23.307], [8.714, 9.686, 21.299], [-0.022, 3.294, 19.719], [5.347, 9.76, 19.177], [8.717, 4.436, 21.298], [-0.034, 1.584, 23.313], [5.315, 8.428, 17.665], [-0.243, 7.235, 17.413], [1.695, 7.945, 17.9], [8.716, 5.689, 22.881], [7.07, 2.792, 16.094], [-0.033, 8.272, 21.781], [1.718, 4.435, 21.303], [2.813, 4.665, 13.004], [3.584, 2.313, 15.736], [0.641, -0.07, 14.021], [-0.002, 5.613, 16.058], [9.645, 10.31, 15.609], [6.404, 0.246, 12.32], [2.364, 0.234, 11.874], [0.326, 10.456, 11.382], [1.718, 6.293, 14.106], [8.566, 8.434, 17.585], [0.067, 5.732, 18.918], [1.618, 8.465, 14.234], [4.491, 5.127, 14.112], [7.156, 5.056, 14.629], [8.679, 4.276, 15.802], [6.122, 5.731, 12.884], [5.394, 4.155, 15.725], [3.26, 8.263, 15.569], [1.808, 1.775, 14.477], [2.574, 5.591, 16.568]]}, "notes_on_the_results": {"known_limit": "Where our DFT code holds a lanthanide's 4f shell in the core, it uses pslibrary's PAW files with an added f projector. That projector was set by agreement with VASP, so a repeat in VASP isn't wholly independent. "}, "run_times": ["melt and quench of 2 cells with the learned potential PET-MAD, 64 runs (164 atoms): 2,231 to 6,120 s each on 4 vCPUs (AMD EPYC, Intel Xeon).", "r²SCAN relaxation in our DFT code, 128 runs (164 atoms): 119 to 1,340 s each on 16 vCPUs (AMD EPYC, Intel Xeon).", "HSE06 single point in our DFT code, 4 runs (164 atoms): 562 to 1,025 s each on 16 vCPUs (AMD EPYC, Intel Xeon)."]}